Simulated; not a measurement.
{"formula": "YbGa5", "space_group": "I4/mmm", "property": "plasma frequency and Fermi velocity", "method": {"name": "r²SCAN", "program": "The DFT code and BoltzTraP2 26.3.1", "known_error": "In our tests on 28 metals, its plasma frequencies missed the measured ones by 13% in the median and were mostly too high, most of all in the magnets Fe and FeSn, at 1.7 and 2.6 times the measured."}, "notes": ["BoltzTraP2 interpolated the bands from 1596 irreducible k-points. The sums over the Fermi surface are at 300 K, without spin–orbit coupling. The plasma frequency is Drude's, unscreened. All electrons are taken to have one mean free path λ, which isn't calculated. Correlations that make electrons heavier are left out.", "The remaining notes are on the crystal's structure and ground state.", "r²SCAN binds trivalent Yb too weakly, by about 0.6 eV for each Yb atom beyond its usual error, and divalent YbCl₂ by 0.4, in our tests against measurement. It also puts Yb's filled 4f levels too high, which narrows the gap of a compound of divalent Yb or closes it."], "structure": {"cell": {"a": 4.238, "c": 25.854}, "sites": [["Yb", "4e", 0, 0, 0.1472], ["Ga", "4d", 0, 0.5, 0.25], ["Ga", "4e", 0, 0, 0.3059], ["Ga", "4e", 0, 0, 0.3991], ["Ga", "8g", 0, 0.5, 0.0474]], "relaxed_in": "r²SCAN", "starting_structure": "a calculated one from the Materials Project"}, "values": {"plasma_frequency_eV": 4.53, "rms_fermi_velocity_1e5_m_per_s": 6.97, "resistivity_times_mean_free_path_1e-16_ohm_m2": 18.1, "lowest_plasma_frequency_eV": 2.51, "highest_plasma_frequency_eV": 5.25, "resistivity_times_mean_free_path_along_best_axis_1e-16_ohm_m2": 14.0, "resistivity_times_mean_free_path_along_worst_axis_1e-16_ohm_m2": 44.2}, "ground_state": {"method": "r²SCAN", "program": "dft", "energy_above_hull_meV_per_atom": 5, "magnetic_order": "none"}, "notes_on_the_results": {"notes": ["The plasma frequency is 5.25 eV in the ab plane and 2.51 along c, with a root mean square of 4.53. On their own k-mesh, these sums have 0.31 states per eV and atom at the Fermi level.", "The resistivity times λ is 14.0 × 10⁻¹⁶ Ω m² in the ab plane and 44.2 along c, with a harmonic mean of 18.1.", "The remaining notes are on the crystal's structure and ground state.", "Spin–orbit coupling takes the ground state's density of states at the Fermi level from 0.29 to 0.43 per eV per atom."]}, "run_times": {"this_property": ["r²SCAN single point with band energies (12 atoms, 243 k-points, bands at 45 k-points): 42 s on 4 vCPUs (AMD EPYC).", "r²SCAN single point with band energies, 9 runs (12 atoms, 243 k-points): from 18 s (bands at 106 k-points) to 57 s (bands at 798 k-points) on 16 vCPUs (AMD EPYC), summing to 5.6 min.", "BoltzTraP2, band interpolation and Boltzmann transport, 5 runs (12 atoms, 14 bands): from 8 s (45 irreducible k-points) to 31 s (1,596 irreducible k-points) on 4 vCPUs (AMD EPYC), summing to 84 s.", "Together these used 97 vCPU-minutes."]}}